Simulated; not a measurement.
{"step": "SiClN(CH3)2* → N(CH3)2* + SiCl*", "face": "C49-TiSi₂(021)", "about": "Part of a network of reactions for the thermal atomic layer deposition of TiSi2 on itself. The slab was cut from the crystal at rev-vdW-DF2's lattice (a = 3.537, b = 13.585, c = 3.572 Å), and is 8.6 Å thick, with its lowest 56% of atoms held and Si outermost. In rev-vdW-DF2 it had the lowest surface energy, by only 0.1%, of 34 endings of 9 low-index faces that aren't polar, each in its smallest cell, at chemical potentials midway between those of the film's equilibria with its two neighbouring solids. In rev-vdW-DF2's tests of this slab with Cl, CO and an adatom, a finer k-mesh than the energies' moved an energy of adsorption by up to 0.010 eV (0.7%), a wider cell (where the site was the same) by 0.01 eV (0.8%), and more held layers by 0.04 eV (3.3%), where the percentages are of those energies' mean size. By rev-vdW-DF2's static energies this ending would take up more Si even at the film's Si-poor limit, so a lone fragment here binds to a face that would probably be partly covered. The solid TiSi2 of a cycle's reactions is the usual form, against which this one's static energy is -0.015 eV an atom in rev-vdW-DF2. The film is taken to be this form of the crystal, though it may grow in another, or be amorphous.", "method": "Plane-wave PAW DFT in our DFT code. rev-vdW-DF2 made the structures and vibrations, from starts that learned potentials proposed, and r²SCAN+rVV10, optB88-vdW and RPBE are single points on those structures. optB88-vdW is close kin to rev-vdW-DF2, so their agreement shows little, and RPBE has no dispersion, so it binds large fragments too weakly. A star marks what is adsorbed. Each fragment is alone in its cell on a clean face, where a film that grows is crowded and rough. Energies are electronic, with no zero-point energy unless they say so. The slab is Ti30Si60, with its lowest 50 atoms held, in a cell of 1.36 nm² by 25 Å, with a dipole correction. Its k-mesh is 2×2 shifted for structures and 3×3 for energies, which are extrapolated from a Gaussian smearing of 0.2 eV. Each energy had a search for lower electronic states. rev-vdW-DF2's also tested for a magnet, and the other methods have spin only where it found one. Wavenumbers are with the slab held still, so by the reduced mass the stretch of a bond to one of its atoms is too low, by up to about half where that atom is much the lighter. Reactants and products are each at their lowest found, and apart, from runs that aren't among those timed here. Atoms count as bonded within 1.22 times the sum of their covalent radii plus 0.1 Å, and hollows of different stacking aren't told apart.", "search": "The learned potential PET-MAD began 18 scans and 40 guesses with the bonds half made, and refined the lowest, which it also tried at 24 other places. Another learned potential climbed from 32 copies of the lowest tops. DFT tried 4 of the lowest paths, and a lower one may exist. Moves between sites and conformers are taken to be faster than the step. One calculator jumped between all these structures, which is the likely cause of any warning on its trajectory's energy.", "known_errors": ["Against 15 barriers of small molecules on Ru, Rh, Ir and NiAl, derived from measurements (three are those of functionals that match molecular beams, one of them RPBE), the mean absolute error was 0.41 eV (46% of the mean size) in rev-vdW-DF2, 0.50 (55%) in r²SCAN+rVV10, 0.35 (39%) in optB88-vdW and 0.16 (18%) in RPBE. On average rev-vdW-DF2 put the 7 from the gas 0.56 eV (77%) too low, the 5 splittings on the surface 0.29 eV (31%) too low and the 3 recombinations 0.28 eV (22%) too high. In rev-vdW-DF2, 29 differences between them of over 0.2 eV (0.87 on average) were 58% off, and 86% had the right sign. So rev-vdW-DF2 missed our pass mark (0.2 eV and 25%, with differences under 50% off and 85% right in sign). RPBE met it. Trends between faces are barely tested. No measured case had a halogen, a precursor or a large ligand, or was on Mo or a silicide.", "A random 162 steps were searched again on PET-MAD alone, about three times as hard and from another seed. In rev-vdW-DF2 its top was over 0.1 eV lower (about 14% of a typical barrier) in 24, and that much higher in 11. Only 10 of the lower ones were converged saddles that lead to the products, and those were at most 0.5 eV lower.", "As a test of the program alone, VASP made r²SCAN+rVV10 single points on the same structures for 1099 steps of smaller fragments without spin. Its barriers differed from our DFT code's by a mean 0.004 eV (0.6% of their mean size), and by at most 0.03."], "outcome": "The top is a saddle that was converged on DFT's forces, with a negative curvature along its mode. DFT relaxations from its two sides gave the structures before and after it. Those could stop at 0.05 eV/Å, so either may be a shelf and no true minimum.", "top_above_the_reactants_eV": {"rev-vdW-DF2": 0.28, "r²SCAN+rVV10": 0.33, "optB88-vdW": 0.33, "RPBE": 0.21, "range": "0.12 eV, 42% of their mean size (0.05 eV without RPBE)"}, "reaction_energy_eV": {"rev-vdW-DF2": -0.41, "r²SCAN+rVV10": -0.44, "optB88-vdW": -0.34, "RPBE": -0.3, "range": "0.14 eV, 38% of their mean size (0.10 eV without RPBE)", "signs": "agree"}, "rates": {"about": "By transition-state theory, at kT/h over the highest in free energy of the top and the two sides, with no tunnelling, diffusion or count of equivalent paths. Where two fragments meet, a constant is per site, and is to be multiplied by both coverages. The adsorbate's atoms vibrate harmonically on a rigid slab, with imaginary modes and those under 50 cm⁻¹ raised to that, which understates the entropy of what is loosely bound.", "°C": [200, 300, 400], "forward": {"rev-vdW-DF2_zero_point_change_to_the_top_eV": -0.05, "rev-vdW-DF2_prefactor_over_the_top_at_300_°C_per_s": "1.3e+13", "log10_rate_constant_per_s": {"rev-vdW-DF2": [10.6, 11.1, 11.4], "r²SCAN+rVV10": [10.0, 10.6, 11.0], "optB88-vdW": [10.1, 10.6, 11.1], "RPBE": [11.3, 11.6, 11.9], "range": [1.3, 1.0, 0.9], "range_without_RPBE": [0.6, 0.5, 0.4]}}, "backward": {"rev-vdW-DF2_zero_point_change_to_the_top_eV": -0.03, "rev-vdW-DF2_prefactor_over_the_top_at_300_°C_per_s": "1.1e+13", "log10_rate_constant_per_s": {"rev-vdW-DF2": [6.0, 7.3, 8.2], "r²SCAN+rVV10": [5.1, 6.5, 7.5], "optB88-vdW": [6.2, 7.4, 8.3], "RPBE": [7.8, 8.7, 9.4], "range": [2.7, 2.2, 1.9], "range_without_RPBE": [1.1, 0.9, 0.8]}}}, "in_rev-vdW-DF2": {"apart": {"SiClN(CH3)2*": "N to 1 Si; Si to 2 Si and 1 Ti", "N(CH3)2*": "N to 1 Si and 1 Ti", "SiCl*": "Si to 4 Si and 2 Ti"}, "along_the_path": {"before": {"eV_against_the_top_on_the_structures_mesh": -0.09, "parting_N5–Si10_Å": 1.98, "bonded": "N to 1 Si; Si to 3 Si and 2 Ti"}, "top": {"eV_against_the_top_on_the_structures_mesh": 0.0, "parting_N5–Si10_Å": 2.42, "bonded": "N to 1 Si; Si to 3 Si and 2 Ti"}, "after": {"eV_against_the_top_on_the_structures_mesh": -0.29, "parting_N5–Si10_Å": 3.44, "bonded": "N to 1 Si; Si to 4 Si and 2 Ti"}}, "at_the_top": {"bonds_to_the_slab_Å": {"N5–Si(s)": [1.82], "Si10–Si(s)": [2.56, 2.71, 2.71], "Si10–Ti(s)": [2.66, 2.66]}, "own_bonds_Å": {"C1–N5": 1.47, "N5–C6": 1.47, "Si10–Cl11": 2.12}, "bader_charge_e": -0.84, "bader_charges_e": {"C1": 0.31, "N5": -1.38, "C6": 0.31, "Si10": 0.54, "Cl11": -0.73}, "work_function_eV": {"clean": 4.95, "with_it": 4.55}, "d_band_centre_of_the_bonded_atoms_when_clean_eV": 1.01, "largest_move_of_a_slab_atom_Å": 0.16, "wavenumbers_cm-1": "128i 60 85 97 123 137 154 196 197 219 276 293 344 467 533 909 1019 1063 1117 1120 1207 1378 1403 1417 1425 1435 1443 2899 2902 2970 2973 3003 3005", "structure_Å": "C1 0.00 0.00 2.70; H2 -0.34 -0.47 3.64; H3 0.65 0.86 2.95; H4 -0.88 0.36 2.16; N5 0.73 -0.99 1.91; C6 1.81 -1.58 2.70; H7 2.58 -0.82 2.94; H8 2.28 -2.41 2.16; H9 1.39 -1.97 3.64; Si10 -0.68 -2.61 0.79; Cl11 -1.22 -3.24 2.74; Si(s) 0.94 -0.75 0.11; Ti(s) -1.50 -0.89 -1.07; Ti(s) 1.14 -3.18 -1.07; Si(s) -3.12 -2.88 -0.37; Si(s) -0.60 -5.06 -0.37"}}, "run_times": ["a search for a fragment's poses with the learned potential PET-MAD (101 atoms): 756 s on 16 vCPUs (Intel Xeon).", "a search for a step's saddles with the learned potential PET-MAD (101 atoms): 1,355 s on 16 vCPUs (Intel Xeon).", "rev-vdW-DF2 search for a saddle and its ends in our DFT code, with the learned potential PET-MAD choosing the steps, 2 runs (101 atoms): 360 to 4,203 s each on 16 vCPUs (Intel Xeon).", "rev-vdW-DF2 relaxation of a slab in our DFT code (90 atoms): 52 s on 16 vCPUs (Intel Xeon).", "rev-vdW-DF2 single point on a slab in our DFT code, with a search for lower electronic states, 3 runs (90 to 101 atoms): 31 to 541 s each on 16 vCPUs (AMD EPYC, Intel Xeon).", "r²SCAN+rVV10 single point on a slab in our DFT code, with a search for lower electronic states, 2 runs (90 to 101 atoms): 119 to 337 s each on 16 vCPUs (AMD EPYC, Intel Xeon).", "optB88-vdW single point on a slab in our DFT code, with a search for lower electronic states, 2 runs (90 to 101 atoms): 33 to 64 s each on 16 vCPUs (AMD EPYC).", "RPBE single point on a slab in our DFT code, with a search for lower electronic states, 2 runs (90 to 101 atoms): 44 to 72 s each on 16 vCPUs (AMD EPYC, Intel Xeon).", "searches for saddles and their ends with a learned potential, and not DFT (101 atoms): 25 s on one shared H100.", "rev-vdW-DF2 force constants of an adsorbate by finite differences in our DFT code, 2 runs (101 atoms): 530 to 748 s each on 16 vCPUs (AMD EPYC)."]}